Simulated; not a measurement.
{"material": "amorphous Si₀.₆Pr₀.₄O₁.₈ on SiGe₃", "family": "amorphous insulators on silicon, germanium and other cubic channels", "design": {"channel": "SiGe3", "host": "Si", "guest": "Pr", "share": 0.4, "nitrogen": 0}, "what": "one periodic stack of amorphous Si₀.₆Pr₀.₄O₁.₈ and SiGe₃(001), with two interfaces", "formula": "Pr18Ge64O97Si51", "method": "A stack is periodic, with two abrupt interfaces on SiGe₃(001), and has no native oxide, interlayer, hydrogen or fixed charge. The insulator has just enough extra anions to take the electrons of the faces' cut bonds. The channel is an unstrained, ordered cell of eight atoms, and not a random alloy. The insulator was melted and quenched between the faces by the learned potential PET-MAD, with every mass set to 25 u, under restraints that keep the channel whole, its back bonds free of anions, the anions apart and the film unpolarised. Then r²SCAN relaxed it for up to about eight steps at one k-point, with the channel's inner planes held, and lined up the two sides by the potentials at their atoms. The insulator's edges are medians over 6 cells of the glass alone, which PET-MAD quenched and r²SCAN relaxed. They are from PBE0 with 1/ε∞ of exact exchange, in one snapshot of PET-MAD's zero-point and 300 K vibrations. The channel's edges are HSE06's at r²SCAN's lattice, with the valence edge raised as spin–orbit coupling raises r²SCAN's. The code is our DFT code, but for the channel's lattice and spin–orbit shift and the glass's ε∞, which are VASP's.", "check_against_measurements": {"summary": "This method failed its check, against internal photoemission from one group on 12 channels and photoemission from seven groups on silicon. Between channels, a change in the insulator's conduction edge over the channel's valence edge was 0.68 eV off (root mean square), where 0.5 was allowed and predicting no change gives 0.70. A change of insulator was 0.69 eV off for electrons, against 0.64, and 0.87 for holes, against 0.92. Without silica, both were about twice as far off as predicting no change. Against internal photoemission, the conduction edges of insulators other than silica lay 0.5 eV too low on silicon, on average, and 0.5 eV too high on germanium. Barriers for holes were 0.7 eV too high on average, and Al₂O₃'s and HfO₂'s on silicon 0.9 to 2.3 eV too high. Nine of the alloy channels weren't compared, SiGe among them. The channel's gap, which the barrier for electrons subtracts, is unchecked, as are the density, the permittivity and the bonds.", "properties": {}}, "known_limit": "Where our DFT code holds a lanthanide's 4f shell in the core, it uses pslibrary's PAW files with an added f projector. That projector was set by agreement with VASP, so a repeat in VASP isn't wholly independent.", "caveats": ["The potential feels no long-range field, and it sets where the ions near the interface end up, and so the interface's dipole. Melting eight pairs again in r²SCAN moved their mean barriers by up to 0.7 eV, and the standard errors leave that out.", "A stack has a gap if r²SCAN gives it over 0.3 eV at its one k-point. The others are averaged in, and the mean is unsound if they are the majority.", "The learned potential treated Pr as La. DFT has Pr with its 4f shell in the core, so the edges leave out any 4f levels.", "By our own rule, a cell is partly crystallised if its cations' strongest Bragg peak is over half a perfect crystal's. Glassy ones have 0.15 to 0.4 of it, and some lie between.", "The hybrid's gaps of these glasses can miss those of real films by about 2 eV either way. Silica's is 9.9 eV against a measured 8.9 (Afanas'ev and Stesmans, 2000)."], "this_stack": {"electron_barrier_ev": 3.231, "hole_barrier_ev": 3.145, "r2scan_gap_at_one_k_point_ev": 1.18}, "mean_of_all_stacks": {"electron_barrier_ev": 3.258, "hole_barrier_ev": 3.117, "percent_with_a_gap": 90.0}, "partly_crystallised": false, "strongest_bragg_peak_of_the_cations": 0.195, "mean_atom_of_the_channel_faces": {"bonds_to_insulator_anions": 2.0, "bonds_to_insulator_cations": 0.0, "bonds_along_the_face": 0.0, "share_with_under_four_bonds": 0.0}, "largest_force_left_ev_angstrom": 0.151, "quench_ps": 13.8, "structure_from_learned_potential": {"lattice_angstrom": [[11.229, 0.0, 0.0], [0.0, 11.229, 0.0], [0.0, 0.0, 33.049]], "sites_fractional": [["Ge", 0.0124, 0.0347, 0.4281], ["Ge", 0.2265, 0.2469, 0.4222], ["Ge", 0.0499, 0.5531, 0.4235], ["Ge", 0.2552, 0.7549, 0.4111], ["Ge", 0.4647, 0.954, 0.4254], ["Ge", 0.7866, 0.2579, 0.4267], ["Ge", 0.5325, 0.5098, 0.4259], ["Ge", 0.7369, 0.7379, 0.4182], ["Ge", 0.3735, 0.1239, 0.3861], ["Ge", 0.3825, 0.6106, 0.3799], ["Ge", 0.876, 0.1227, 0.3791], ["Ge", 0.8837, 0.6251, 0.3812], ["Si", 0.1239, 0.3878, 0.3808], ["Si", 0.1206, 0.8908, 0.3817], ["Si", 0.6444, 0.3746, 0.3846], ["Si", 0.6191, 0.8749, 0.3797], ["Si", 0.2504, 0.0051, 0.3406], ["Si", 0.2511, 0.4963, 0.3388], ["Si", 0.7464, 0.9979, 0.3401], ["Si", 0.7555, 0.4994, 0.3405], ["Ge", 0.0019, 0.2562, 0.3397], ["Ge", 0.0024, 0.7584, 0.34], ["Ge", 0.5069, 0.2517, 0.3438], ["Ge", 0.5007, 0.7475, 0.3387], ["Ge", 0.1264, 0.1236, 0.2973], ["Ge", 0.3736, 0.3764, 0.2973], ["Ge", 0.1264, 0.6236, 0.2973], ["Ge", 0.3736, 0.8764, 0.2973], ["Ge", 0.6264, 0.1236, 0.2973], ["Ge", 0.8736, 0.3764, 0.2973], ["Ge", 0.6264, 0.6236, 0.2973], ["Ge", 0.8736, 0.8764, 0.2973], ["Ge", 0.0014, 0.9986, 0.2539], ["Ge", 0.2486, 0.2514, 0.2539], ["Ge", 0.0014, 0.4986, 0.2539], ["Ge", 0.2486, 0.7514, 0.2539], ["Ge", 0.5014, 0.9986, 0.2539], ["Ge", 0.7486, 0.2514, 0.2539], ["Ge", 0.5014, 0.4986, 0.2539], ["Ge", 0.7486, 0.7514, 0.2539], ["Ge", 0.3736, 0.1236, 0.2114], ["Ge", 0.3736, 0.6236, 0.2114], ["Ge", 0.8736, 0.1236, 0.2114], ["Ge", 0.8736, 0.6236, 0.2114], ["Si", 0.1264, 0.3764, 0.2114], ["Si", 0.1264, 0.8764, 0.2114], ["Si", 0.6264, 0.3764, 0.2114], ["Si", 0.6264, 0.8764, 0.2114], ["Si", 0.2486, 0.9986, 0.1699], ["Si", 0.2486, 0.4986, 0.1699], ["Si", 0.7486, 0.9986, 0.1699], ["Si", 0.7486, 0.4986, 0.1699], ["Ge", 0.0014, 0.2514, 0.1699], ["Ge", 0.0014, 0.7514, 0.1699], ["Ge", 0.5014, 0.2514, 0.1699], ["Ge", 0.5014, 0.7514, 0.1699], ["Ge", 0.1264, 0.1236, 0.1274], ["Ge", 0.3736, 0.3764, 0.1274], ["Ge", 0.1264, 0.6236, 0.1274], ["Ge", 0.3736, 0.8764, 0.1274], ["Ge", 0.6264, 0.1236, 0.1274], ["Ge", 0.8736, 0.3764, 0.1274], ["Ge", 0.6264, 0.6236, 0.1274], ["Ge", 0.8736, 0.8764, 0.1274], ["Ge", 0.0028, 0.9987, 0.0821], ["Ge", 0.2474, 0.2519, 0.0829], ["Ge", 0.0075, 0.4992, 0.0807], ["Ge", 0.2455, 0.7498, 0.0812], ["Ge", 0.502, 0.0008, 0.0861], ["Ge", 0.7494, 0.2496, 0.0851], ["Ge", 0.5054, 0.4995, 0.0821], ["Ge", 0.7489, 0.7495, 0.0833], ["Ge", 0.3778, 0.1219, 0.0437], ["Ge", 0.3731, 0.621, 0.0387], ["Ge", 0.8671, 0.1234, 0.042], ["Ge", 0.8729, 0.6234, 0.0389], ["Si", 0.1364, 0.3755, 0.036], ["Si", 0.1244, 0.8779, 0.0366], ["Si", 0.6411, 0.3764, 0.0411], ["Si", 0.6267, 0.8844, 0.0444], ["Si", 0.2792, 0.9814, 0.0026], ["Si", 0.2902, 0.4673, 0.9945], ["Si", 0.7545, 0.9891, 0.0003], ["Si", 0.7784, 0.4776, 0.9968], ["Ge", 0.9779, 0.2653, 0.0017], ["Ge", 0.9635, 0.7781, 0.9943], ["Ge", 0.5034, 0.2544, 0.0028], ["Ge", 0.4906, 0.7771, 0.0021], ["O", 0.4356, 0.8704, 0.7677], ["O", 0.2835, 0.3388, 0.4615], ["O", 0.4491, 0.1117, 0.8069], ["O", 0.5862, 0.5262, 0.69], ["O", 0.8035, 0.7132, 0.6358], ["O", 0.88, 0.3898, 0.522], ["Pr", 0.6335, 0.8851, 0.6162], ["Pr", 0.6065, 0.9723, 0.8151], ["Si", 0.3546, 0.6061, 0.7951], ["O", 0.0525, 0.2191, 0.7853], ["O", 0.5214, 0.3263, 0.8], ["O", 0.9582, 0.1888, 0.6174], ["O", 0.6837, 0.6594, 0.7422], ["Si", 0.0637, 0.7865, 0.6284], ["O", 0.2337, 0.0541, 0.9635], ["O", 0.345, 0.0665, 0.8935], ["O", 0.677, 0.4777, 0.5359], ["Pr", 0.8449, 0.417, 0.898], ["O", 0.0035, 0.1713, 0.9595], ["Pr", 0.4544, 0.2423, 0.8671], ["O", 0.3964, 0.6597, 0.8891], ["O", 0.4382, 0.7713, 0.6195], ["Pr", 0.3287, 0.8553, 0.9053], ["O", 0.7774, 0.3107, 0.5861], ["O", 0.3755, 0.8844, 0.9841], ["Si", 0.3036, 0.8617, 0.7882], ["O", 0.8298, 0.551, 0.6911], ["O", 0.611, 0.1045, 0.8858], ["Si", 0.7282, 0.7968, 0.7291], ["O", 0.3113, 0.9762, 0.6194], ["O", 0.374, 0.2335, 0.7442], ["O", 0.7886, 0.8944, 0.8603], ["O", 0.0424, 0.7054, 0.8642], ["O", 0.5363, 0.2088, 0.9522], ["O", 0.2503, 0.4642, 0.5332], ["O", 0.971, 0.6757, 0.7891], ["Pr", 0.0451, 0.12, 0.6722], ["O", 0.5325, 0.8412, 0.867], ["Pr", 0.3418, 0.5813, 0.581], ["O", 0.7568, 0.2523, 0.9288], ["O", 0.3868, 0.3826, 0.6835], ["O", 0.8528, 0.5434, 0.5816], ["Si", 0.8239, 0.0886, 0.5005], ["O", 0.1309, 0.1327, 0.4413], ["Si", 0.9732, 0.6102, 0.833], ["O", 0.297, 0.8986, 0.8355], ["Si", 0.5394, 0.466, 0.5213], ["O", 0.3047, 0.8229, 0.6829], ["O", 0.8755, 0.1409, 0.5425], ["O", 0.0454, 0.4848, 0.829], ["Si", 0.3149, 0.2681, 0.7004], ["O", 0.7497, 0.0793, 0.6107], ["O", 0.5292, 0.9607, 0.4745], ["O", 0.6075, 0.1568, 0.7496], ["O", 0.7159, 0.0011, 0.5151], ["O", 0.2524, 0.2779, 0.8352], ["Si", 0.5115, 0.4255, 0.662], ["O", 0.4125, 0.1817, 0.5964], ["O", 0.0068, 0.5227, 0.4736], ["Pr", 0.8482, 0.2436, 0.7777], ["Pr", 0.6303, 0.7524, 0.5083], ["O", 0.9448, 0.7423, 0.9402], ["Pr", 0.5086, 0.5266, 0.9344], ["O", 0.9935, 0.9751, 0.8263], ["O", 0.0119, 0.2958, 0.8914], ["O", 0.5255, 0.436, 0.4735], ["Pr", 0.9945, 0.8557, 0.7692], ["O", 0.2926, 0.2309, 0.5309], ["O", 0.7288, 0.4248, 0.7489], ["Si", 0.8411, 0.1752, 0.5897], ["Si", 0.571, 0.0146, 0.5181], ["O", 0.7868, 0.3504, 0.8331], ["Si", 0.7076, 0.53, 0.718], ["Pr", 0.1835, 0.0893, 0.8229], ["Si", 0.9729, 0.3877, 0.4861], ["O", 0.8882, 0.3885, 0.9835], ["O", 0.037, 0.5402, 0.9185], ["O", 0.2817, 0.5165, 0.9495], ["Pr", 0.7373, 0.7809, 0.9131], ["O", 0.0443, 0.9142, 0.6477], ["O", 0.0227, 0.6796, 0.6615], ["Si", 0.2283, 0.3443, 0.5081], ["O", 0.8775, 0.1425, 0.7081], ["Pr", 0.6842, 0.151, 0.6816], ["Si", 0.2491, 0.1316, 0.9219], ["Si", 0.9996, 0.1661, 0.9106], ["Si", 0.5073, 0.7009, 0.8617], ["Si", 0.7956, 0.4276, 0.5585], ["O", 0.4781, 0.3626, 0.5484], ["O", 0.5162, 0.144, 0.5259], ["O", 0.2671, 0.7199, 0.7843], ["O", 0.193, 0.936, 0.7675], ["Si", 0.8846, 0.6747, 0.675], ["O", 0.1706, 0.7516, 0.9287], ["O", 0.6387, 0.8389, 0.6937], ["O", 0.4829, 0.6567, 0.8152], ["O", 0.6935, 0.0346, 0.9584], ["O", 0.9296, 0.0251, 0.4744], ["O", 0.5223, 0.0363, 0.6477], ["Si", 0.4923, 0.2101, 0.7732], ["O", 0.7779, 0.7955, 0.4644], ["O", 0.5536, 0.7421, 0.9547], ["Pr", 0.1893, 0.434, 0.8858], ["O", 0.4856, 0.5977, 0.5306], ["O", 0.55, 0.4152, 0.8819], ["Si", 0.8511, 0.6864, 0.5891], ["O", 0.2037, 0.7617, 0.6138], ["O", 0.3925, 0.5577, 0.7514], ["O", 0.6216, 0.6364, 0.4403], ["O", 0.1757, 0.2886, 0.7076], ["O", 0.8384, 0.8786, 0.9852], ["O", 0.1559, 0.6623, 0.439], ["O", 0.4102, 0.3821, 0.9918], ["O", 0.2743, 0.2701, 0.9243], ["O", 0.7509, 0.7553, 0.564], ["Si", 0.8702, 0.0093, 0.8494], ["O", 0.8642, 0.7768, 0.7095], ["O", 0.9171, 0.3347, 0.4437], ["Pr", 0.1752, 0.3792, 0.7801], ["O", 0.7516, 0.8799, 0.7669], ["O", 0.8418, 0.5922, 0.8525], ["Si", 0.658, 0.1517, 0.9289], ["O", 0.8993, 0.0793, 0.8916], ["O", 0.3605, 0.8403, 0.4402], ["O", 0.5406, 0.9135, 0.5513], ["O", 0.7226, 0.5324, 0.9559], ["O", 0.9833, 0.7463, 0.5884], ["O", 0.7896, 0.085, 0.8179], ["Si", 0.3175, 0.8377, 0.6352], ["Pr", 0.4518, 0.7254, 0.7142], ["O", 0.124, 0.0967, 0.8979], ["O", 0.466, 0.4988, 0.6231], ["O", 0.7491, 0.1847, 0.4724], ["Pr", 0.6516, 0.4837, 0.8181], ["O", 0.3232, 0.1556, 0.6688], ["O", 0.6264, 0.6365, 0.8783], ["Si", 0.4237, 0.2282, 0.5507], ["Si", 0.3959, 0.0874, 0.6331], ["Si", 0.0557, 0.6821, 0.9132], ["O", 0.2919, 0.5128, 0.824], ["O", 0.5995, 0.3149, 0.6582], ["O", 0.0875, 0.3143, 0.5013]]}, "structure_after_r2scan": {"lattice_angstrom": [[11.229, 0.0, 0.0], [0.0, 11.229, 0.0], [0.0, 0.0, 33.049]], "sites_fractional": [["Ge", 0.0079, 0.035, 0.428], ["Ge", 0.2221, 0.2445, 0.4233], ["Ge", 0.0495, 0.5499, 0.4243], ["Ge", 0.2509, 0.7535, 0.4114], ["Ge", 0.461, 0.9503, 0.4251], ["Ge", 0.7807, 0.2583, 0.4262], ["Ge", 0.5262, 0.5118, 0.4255], ["Ge", 0.7327, 0.7355, 0.4211], ["Ge", 0.3713, 0.1231, 0.3875], ["Ge", 0.3781, 0.6107, 0.3797], ["Ge", 0.8724, 0.1233, 0.3792], ["Ge", 0.8812, 0.6252, 0.3834], ["Si", 0.1243, 0.386, 0.3812], ["Si", 0.1179, 0.8899, 0.3821], ["Si", 0.6404, 0.3767, 0.3852], ["Si", 0.619, 0.8722, 0.3808], ["Si", 0.2487, 0.0046, 0.3409], ["Si", 0.2498, 0.495, 0.3383], ["Si", 0.7447, 0.9965, 0.3399], ["Si", 0.7554, 0.4996, 0.3408], ["Ge", 0.001, 0.2556, 0.3396], ["Ge", 0.0003, 0.7569, 0.3403], ["Ge", 0.505, 0.2502, 0.3438], ["Ge", 0.5003, 0.7464, 0.3387], ["Ge", 0.1264, 0.1236, 0.2973], ["Ge", 0.3736, 0.3764, 0.2973], ["Ge", 0.1264, 0.6236, 0.2973], ["Ge", 0.3736, 0.8764, 0.2973], ["Ge", 0.6264, 0.1236, 0.2973], ["Ge", 0.8736, 0.3764, 0.2973], ["Ge", 0.6264, 0.6236, 0.2973], ["Ge", 0.8736, 0.8764, 0.2973], ["Ge", 0.0014, 0.9986, 0.2539], ["Ge", 0.2486, 0.2514, 0.2539], ["Ge", 0.0014, 0.4986, 0.2539], ["Ge", 0.2486, 0.7514, 0.2539], ["Ge", 0.5014, 0.9986, 0.2539], ["Ge", 0.7486, 0.2514, 0.2539], ["Ge", 0.5014, 0.4986, 0.2539], ["Ge", 0.7486, 0.7514, 0.2539], ["Ge", 0.3736, 0.1236, 0.2114], ["Ge", 0.3736, 0.6236, 0.2114], ["Ge", 0.8736, 0.1236, 0.2114], ["Ge", 0.8736, 0.6236, 0.2114], ["Si", 0.1264, 0.3764, 0.2114], ["Si", 0.1264, 0.8764, 0.2114], ["Si", 0.6264, 0.3764, 0.2114], ["Si", 0.6264, 0.8764, 0.2114], ["Si", 0.2486, 0.9986, 0.1699], ["Si", 0.2486, 0.4986, 0.1699], ["Si", 0.7486, 0.9986, 0.1699], ["Si", 0.7486, 0.4986, 0.1699], ["Ge", 0.0014, 0.2514, 0.1699], ["Ge", 0.0014, 0.7514, 0.1699], ["Ge", 0.5014, 0.2514, 0.1699], ["Ge", 0.5014, 0.7514, 0.1699], ["Ge", 0.1264, 0.1236, 0.1274], ["Ge", 0.3736, 0.3764, 0.1274], ["Ge", 0.1264, 0.6236, 0.1274], ["Ge", 0.3736, 0.8764, 0.1274], ["Ge", 0.6264, 0.1236, 0.1274], ["Ge", 0.8736, 0.3764, 0.1274], ["Ge", 0.6264, 0.6236, 0.1274], ["Ge", 0.8736, 0.8764, 0.1274], ["Ge", 0.0012, 0.9993, 0.0832], ["Ge", 0.2476, 0.2503, 0.0832], ["Ge", 0.0038, 0.5, 0.081], ["Ge", 0.243, 0.7502, 0.0821], ["Ge", 0.5034, 0.9985, 0.0867], ["Ge", 0.7482, 0.2512, 0.0858], ["Ge", 0.5021, 0.5022, 0.0824], ["Ge", 0.7464, 0.7497, 0.0833], ["Ge", 0.376, 0.1151, 0.0446], ["Ge", 0.3663, 0.6222, 0.0389], ["Ge", 0.863, 0.1204, 0.0434], ["Ge", 0.8655, 0.6209, 0.0385], ["Si", 0.1303, 0.3724, 0.0369], ["Si", 0.1201, 0.8761, 0.0378], ["Si", 0.637, 0.3775, 0.0419], ["Si", 0.6213, 0.8801, 0.0431], ["Si", 0.2758, 0.9748, 0.0033], ["Si", 0.2834, 0.4646, 0.9968], ["Si", 0.7489, 0.9902, 0.0008], ["Si", 0.7723, 0.4727, 0.9951], ["Ge", 0.9727, 0.2604, 0.0029], ["Ge", 0.9557, 0.7804, 0.9969], ["Ge", 0.4988, 0.2535, 0.0054], ["Ge", 0.4832, 0.772, 0.0002], ["O", 0.3998, 0.8583, 0.7686], ["O", 0.2649, 0.3407, 0.4635], ["O", 0.4539, 0.0923, 0.8051], ["O", 0.5543, 0.5303, 0.6918], ["O", 0.7786, 0.7133, 0.6369], ["O", 0.8643, 0.3977, 0.5207], ["Pr", 0.6111, 0.8827, 0.617], ["Pr", 0.5882, 0.9475, 0.8192], ["Si", 0.316, 0.6091, 0.7958], ["O", 0.0054, 0.2171, 0.7872], ["O", 0.4903, 0.3106, 0.7962], ["O", 0.936, 0.1871, 0.6179], ["O", 0.6565, 0.6573, 0.7436], ["Si", 0.0401, 0.7855, 0.6291], ["O", 0.2173, 0.0649, 0.9708], ["O", 0.3447, 0.0424, 0.9045], ["O", 0.6599, 0.4796, 0.5356], ["Pr", 0.8519, 0.4073, 0.8944], ["O", 0.9907, 0.1653, 0.9606], ["Pr", 0.4271, 0.2138, 0.8642], ["O", 0.3719, 0.6421, 0.8919], ["O", 0.4168, 0.7725, 0.6195], ["Pr", 0.2917, 0.8395, 0.9], ["O", 0.7604, 0.3086, 0.584], ["O", 0.368, 0.8803, 0.9815], ["Si", 0.2705, 0.8655, 0.7907], ["O", 0.8015, 0.5489, 0.692], ["O", 0.5942, 0.1064, 0.8888], ["Si", 0.7033, 0.7925, 0.7302], ["O", 0.2927, 0.9756, 0.6159], ["O", 0.3682, 0.191, 0.7392], ["O", 0.7566, 0.8888, 0.8674], ["O", 0.064, 0.6949, 0.8739], ["O", 0.5293, 0.2275, 0.9534], ["O", 0.2309, 0.4583, 0.536], ["O", 0.9573, 0.6726, 0.7999], ["Pr", 0.0235, 0.1182, 0.673], ["O", 0.4938, 0.824, 0.8668], ["Pr", 0.3193, 0.5874, 0.5802], ["O", 0.7472, 0.258, 0.9274], ["O", 0.3694, 0.3714, 0.6895], ["O", 0.832, 0.5424, 0.5829], ["Si", 0.8146, 0.0876, 0.4996], ["O", 0.1253, 0.1316, 0.4423], ["Si", 0.9718, 0.6151, 0.8441], ["O", 0.2689, 0.9257, 0.8355], ["Si", 0.5227, 0.4673, 0.5209], ["O", 0.2797, 0.8307, 0.6817], ["O", 0.8638, 0.139, 0.5421], ["O", 0.0195, 0.4783, 0.8398], ["Si", 0.2969, 0.2527, 0.702], ["O", 0.7279, 0.0784, 0.609], ["O", 0.5203, 0.9559, 0.4752], ["O", 0.6055, 0.157, 0.7466], ["O", 0.7057, 0.0013, 0.5142], ["O", 0.2267, 0.2627, 0.832], ["Si", 0.4824, 0.4259, 0.6641], ["O", 0.4026, 0.1803, 0.5958], ["O", 0.0098, 0.5162, 0.4745], ["Pr", 0.8019, 0.2333, 0.7779], ["Pr", 0.6103, 0.7546, 0.5084], ["O", 0.9374, 0.7258, 0.9453], ["Pr", 0.4951, 0.5047, 0.9338], ["O", 0.9575, 0.9562, 0.8287], ["O", 0.0123, 0.2767, 0.89], ["O", 0.51, 0.4383, 0.473], ["Pr", 0.9646, 0.8444, 0.7708], ["O", 0.2798, 0.226, 0.5312], ["O", 0.6954, 0.4221, 0.7494], ["Si", 0.823, 0.173, 0.5886], ["Si", 0.5616, 0.0156, 0.5181], ["O", 0.7637, 0.3619, 0.8332], ["Si", 0.678, 0.5289, 0.7188], ["Pr", 0.1276, 0.0861, 0.8232], ["Si", 0.9635, 0.385, 0.487], ["O", 0.8827, 0.383, 0.9853], ["O", 0.0402, 0.5231, 0.9259], ["O", 0.2794, 0.4998, 0.9502], ["Pr", 0.7361, 0.7386, 0.914], ["O", 0.0218, 0.913, 0.6488], ["O", 0.998, 0.6776, 0.6622], ["Si", 0.2113, 0.3396, 0.5103], ["O", 0.8533, 0.1453, 0.7078], ["Pr", 0.6649, 0.1576, 0.6772], ["Si", 0.2409, 0.1165, 0.9253], ["Si", 0.993, 0.1518, 0.9121], ["Si", 0.4796, 0.6825, 0.8627], ["Si", 0.7786, 0.4281, 0.5577], ["O", 0.4637, 0.3624, 0.5478], ["O", 0.5053, 0.1449, 0.5249], ["O", 0.229, 0.7263, 0.7988], ["O", 0.1566, 0.9331, 0.7686], ["Si", 0.8597, 0.6715, 0.6757], ["O", 0.163, 0.7393, 0.9438], ["O", 0.617, 0.8369, 0.6944], ["O", 0.451, 0.6401, 0.816], ["O", 0.6821, 0.0517, 0.9632], ["O", 0.9209, 0.0248, 0.4736], ["O", 0.4987, 0.0364, 0.6495], ["Si", 0.4822, 0.1898, 0.7699], ["O", 0.7711, 0.7876, 0.4681], ["O", 0.5509, 0.719, 0.9561], ["Pr", 0.1882, 0.4256, 0.8861], ["O", 0.4684, 0.5988, 0.5308], ["O", 0.4884, 0.4019, 0.8773], ["Si", 0.8268, 0.6855, 0.59], ["O", 0.1804, 0.7611, 0.6136], ["O", 0.3405, 0.5799, 0.7493], ["O", 0.6105, 0.6391, 0.4416], ["O", 0.1602, 0.275, 0.7142], ["O", 0.836, 0.8844, 0.9841], ["O", 0.1526, 0.6617, 0.44], ["O", 0.4049, 0.3823, 0.9975], ["O", 0.2653, 0.2551, 0.9205], ["O", 0.7247, 0.7536, 0.5655], ["Si", 0.8398, 0.9992, 0.8537], ["O", 0.8406, 0.7707, 0.7115], ["O", 0.911, 0.3334, 0.4441], ["Pr", 0.1357, 0.3723, 0.7823], ["O", 0.7286, 0.8706, 0.7693], ["O", 0.8478, 0.6138, 0.8703], ["Si", 0.6459, 0.1602, 0.93], ["O", 0.888, 0.0705, 0.8936], ["O", 0.3575, 0.8371, 0.4407], ["O", 0.5292, 0.916, 0.5516], ["O", 0.7184, 0.5222, 0.953], ["O", 0.9582, 0.7473, 0.5894], ["O", 0.7605, 0.0773, 0.8225], ["Si", 0.2946, 0.8398, 0.634], ["Pr", 0.4267, 0.7304, 0.7124], ["O", 0.1162, 0.074, 0.9013], ["O", 0.4235, 0.498, 0.6273], ["O", 0.7409, 0.1848, 0.4717], ["Pr", 0.6028, 0.4654, 0.8174], ["O", 0.2899, 0.1563, 0.6644], ["O", 0.6021, 0.6165, 0.8759], ["Si", 0.4119, 0.2273, 0.5502], ["Si", 0.3745, 0.0866, 0.6318], ["Si", 0.0576, 0.6651, 0.9233], ["O", 0.2581, 0.5037, 0.8213], ["O", 0.5801, 0.3255, 0.6569], ["O", 0.0707, 0.306, 0.5049]]}, "definitions": "The barrier for holes is the channel's valence edge less the insulator's, and that for electrons is the insulator's conduction edge less the channel's. By our own rule, the glass's valence edge passes over one filled level for every 20 anions, which in oxides usually puts it 0.2 to 0.7 eV under the highest, and with nitrogen can put it further. Its conduction edge passes over up to as many empty levels that are spread over fewer than ten atoms.", "run_times": ["r²SCAN and HSE06 on the channel's crystal in our DFT code (8 atoms): 227 s on 16 vCPUs (AMD EPYC).", "melt, quench and vibrations of the glass with PET-MAD, 6 runs (112 atoms): 1,250 to 3,687 s each on 4 vCPUs (AMD EPYC, Intel Xeon).", "r²SCAN relaxation of the glass in our DFT code, 6 runs (112 atoms): 266 to 708 s each on 16 vCPUs (Intel Xeon).", "levels of the glass in our DFT code, once with HSE06 and twice with dielectric-dependent PBE0, 6 runs (112 atoms): 241 to 460 s each on 16 vCPUs (AMD EPYC, Intel Xeon).", "melt and quench of the insulator on the channel with PET-MAD, 10 runs (230 atoms): 433 to 1,594 s each on 16 vCPUs (AMD EPYC, Intel Xeon).", "r²SCAN relaxation of the stack in our DFT code, 10 runs (230 atoms): 248 to 857 s each on 16 vCPUs (AMD EPYC, Intel Xeon)."]}